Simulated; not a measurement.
{"formula": "CsYCoSe3", "space_group": "Cmcm", "property": "magnetic ground state among collinear orders", "method": {"name": "r²SCAN+rVV10", "program": "dft", "known_error": "On insulators without a U in our tests, it told rightly whether a magnet has a net moment or is an antiferromagnet in 124 of 135, missed measured ordered moments by 0.4 μB on average, and gave an order to 9 of 22 that really have none. Its competing phases and elements may have used any of our builds. Put on one zero, their energies agreed within 0.13 meV per atom in nine of ten, but about one magnetic run in fifty ended in another state."}, "notes": ["The moments are spins alone, and a site's is that within a sphere whose radius is about 0.4 of its atom's shortest bond.", "A label such as Se2 counts that element's sites, in the structure's order.", "Without a U, the gap in r²SCAN+rVV10 of a compound with moments on an open d shell can be several times too narrow."], "caution": "Some of these results are doubtful; see the notes after them.", "values": {"magnetic_order": "antiferromagnetic", "kind_of_order_is_decided_in_this_method": true, "net_moment_μB_per_formula_unit": 0.0, "site_moments_μB": {"Co": [2.3, -2.3], "Se2": [0.05, -0.05]}, "list_of_orders": [{"order": "the ground state's order (spins opposed in all of the Co–Co pairs at 4.11 Å, none at 5.55 Å and half at 8.15 Å)", "energy_meV_per_magnetic_atom": -50}, {"order": "spins opposed in all of the Co–Co pairs at 4.11 Å, half at 5.55 Å and half at 8.15 Å", "energy_meV_per_magnetic_atom": -41}, {"order": "spins opposed in all of the Co–Co pairs at 4.11 Å, all at 5.55 Å and half at 8.15 Å", "energy_meV_per_magnetic_atom": -33}, {"order": "spins opposed in none of the Co–Co pairs at 4.11 Å, all at 5.55 Å and none at 8.15 Å", "energy_meV_per_magnetic_atom": -23}, {"order": "parallel spins", "energy_meV_per_magnetic_atom": 0}]}, "structure": {"cell": {"a": 4.099, "b": 15.787, "c": 10.842}, "sites": [["Cs", "4c", 0, 0.2598, 0.25], ["Y", "4a", 0, 0, 0], ["Co", "4c", 0, 0.5355, 0.25], ["Se", "4c", 0, 0.9468, 0.25], ["Se", "8f", 0, 0.3819, 0.5633]], "relaxed_in": "r²SCAN+rVV10", "starting_structure": "a calculated one from the Alexandria database"}, "ground_state": {"method": "r²SCAN+rVV10", "program": "dft", "energy_above_hull_meV_per_atom": 0}, "notes_on_the_results": {"notes": ["By their coarse meshes of k-points, the list's energies can be several meV off.", "Spins are opposed in all of the Co–Co pairs at 4.10 Å and in none at 5.54 Å. The spins form alternating (110) layers, 4.0 Å apart.", "This is the lowest state found from ten collinear starts. The list's distances and energies, per Co, are from rougher runs with fewer k-points, on the structure relaxed from parallel spins. With the two compared states relaxed and with the full k-points, this state lies 51 meV per Co below parallel spins. The list leaves out further states, from −22 up."]}}